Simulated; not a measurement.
{"formula": "C14H4S12", "space_group": "P-1", "property": "orbital make-up of the electronic states", "method": {"name": "r²SCAN+rVV10, with Löwdin's projections of the states", "program": "our DFT code", "known_error": "In our tests on 61 crystals, our DFT code and VASP agreed within 0.05 eV on a centre and 1 point on a share nine times in ten, but another choice of orbitals often changes a share by 10 to 60% of itself, and typically moves a centre by 0.1 eV, or by 0.3 for an early metal's d and 0.7 for a metal's p."}, "notes": ["Our DFT code projects the states on free atoms' orbitals, made orthogonal by Löwdin's method, and our own script averages over energy, so counts and shares are approximate.", "A shell's centre is the mean energy of the middle 80% of its filled states, over all its element's atoms, and its marks are the means around their 10% and 90% points. Its count includes its share of the bonds, so a formally empty shell has one too.", "Energies are from the valence-band top, and states are counted down to −12 eV, or −17 for C 2p and S 3p. A shell may have gaps between its marks, so its centre is a mean and needn't be a level. Weight in a distant band can pull a mark far out, and the centre too.", "The shares of the highest filled and the lowest empty state are means over any states that are degenerate with them. Those within 0.3 eV can differ, since a flatter band nearby can outweigh that state.", "The rest of the states lies in shells that aren't named, such as most elements' outer s, or in no orbital, as between the atoms."], "caution": "The crystal's structure or ground state is in some doubt; see the notes after the results.", "values": {"filled_shells": {"C 2p": {"electrons_per_atom": 3.0, "centre_eV": null, "lower_mark_eV": null, "upper_mark_eV": -2.8}, "H 1s": {"electrons_per_atom": 0.6, "centre_eV": -8.11, "lower_mark_eV": -11.2, "upper_mark_eV": -5.0}, "S 3p": {"electrons_per_atom": 3.9, "centre_eV": -5.35, "lower_mark_eV": -9.7, "upper_mark_eV": -2.0}}, "shares_within_0.3_eV_of_the_valence_band_top_percent": {"S 3p": 61, "C 2p": 35, "the rest": 4}, "shares_within_0.3_eV_of_the_conduction_band_bottom_percent": {"S 3p": 46, "C 2p": 24, "the rest": 30}, "shares_of_the_highest_filled_state_percent": {"S 3p": 61, "C 2p": 35, "the rest": 4}, "shares_of_the_lowest_empty_state_percent": {"S 3p": 47, "C 2p": 27, "the rest": 26}}, "structure": {"cell": {"a": 6.149, "b": 6.371, "c": 12.144, "alpha": 97.68, "beta": 103.71, "gamma": 97.61}, "sites": [["C", "2i", 0.0014, 0.0953, 0.4818], ["C", "2i", 0.228, 0.494, 0.9727], ["C", "2i", 0.2323, 0.3061, 1.0085], ["C", "2i", 0.2626, 0.9016, 0.3839], ["C", "2i", 0.3161, 0.3267, 0.7765], ["C", "2i", 0.3208, 0.1359, 0.8125], ["C", "2i", 0.4014, 0.8481, 0.3173], ["H", "2i", 0.2707, 0.2948, 0.0991], ["H", "2i", 0.2614, 0.6449, 0.0321], ["S", "2i", 0.1597, 0.7268, 0.4682], ["S", "2i", 0.166, 0.1507, 0.3875], ["S", "2i", 0.1682, 0.5193, 0.8264], ["S", "2i", 0.1818, 0.059, 0.9146], ["S", "2i", 0.4878, 0.0195, 0.2279], ["S", "2i", 0.4966, 0.5998, 0.3059]], "relaxed_in": "r²SCAN+rVV10", "starting_structure": "a measured one from the Crystallography Open Database"}, "ground_state": {"method": "r²SCAN+rVV10", "program": "our DFT code", "energy_above_hull_meV_per_atom": 365, "magnetic_order": "none"}, "notes_on_the_results": {"notes": ["Part of C 2p lies far down, among the s bands, which pull its lower mark down to −13.6 eV, and can pull its centre too, which comes out at −7.38 eV, so neither is given as a value.", "The remaining notes are on the crystal's structure and ground state.", "In our tests on crystals of molecules, so narrow a gap in r²SCAN+rVV10 was typically 25 to 40% narrower than HSE06's, which may itself be too narrow."]}, "run_times": {"this_property": ["Our DFT code, r²SCAN+rVV10 single point with density of states (30 atoms, 60 k-points, 450-point k-mesh for the density of states): 1.8 min on 16 vCPUs (AMD EPYC)."]}}